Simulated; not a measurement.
{"formula": "C10H15ClN4OSZn", "space_group": "P-1", "property": "band gap", "method": {"name": "HSE06, without phonons or spin–orbit coupling, but for the values that name the coupling", "program": "dft", "known_error": ""}, "notes": ["HSE06's band edges were sought on its k-mesh, at points where the ground state's bands lie at or near their edges, and where its own levels pointed to a narrower gap. So a place that symmetry doesn't fix is usually taken from those bands, and is only rough.", "Coordinates of k are in the reciprocal axes of the conventional cell."], "values": {"band_gap_eV": 2.73, "gap_type": "indirect", "valence_top_at": "zone-boundary point k = (0, 0, 0.5)", "conduction_bottom_at": "zone-boundary point k = (0.5, −0.5, 0)", "least_direct_gap_eV": 2.8, "least_direct_gap_at": "near k = (0.15, 0.16, 0.27)", "band_gap_with_spin_orbit_eV": 2.73}, "structure": {"cell": {"a": 7.306, "b": 9.525, "c": 9.582, "alpha": 103.35, "beta": 95.37, "gamma": 98.12}, "sites": [["Zn", "2i", 0.2351, 0.391, 0.1701], ["C", "2i", 0.0967, 0.8265, 0.3618], ["C", "2i", 0.1141, 0.6794, 0.3368], ["C", "2i", 0.1239, 0.8979, 0.2522], ["C", "2i", 0.1671, 0.8199, 0.1216], ["C", "2i", 0.1867, 0.6738, 0.1061], ["C", "2i", 0.235, 0.5865, 0.974], ["C", "2i", 0.3189, 0.2309, 0.8677], ["C", "2i", 0.3651, 0.1801, 0.6122], ["C", "2i", 0.3764, 0.9888, 0.7488], ["C", "2i", 0.4082, 0.6008, 0.6338], ["O", "2i", 0.4879, 0.4814, 0.2907], ["N", "2i", 0.1606, 0.6057, 0.2134], ["N", "2i", 0.2585, 0.4544, 0.9731], ["N", "2i", 0.3032, 0.3677, 0.8552], ["N", "2i", 0.3503, 0.1372, 0.7477], ["H", "2i", 0.0593, 0.8806, 0.465], ["H", "2i", 0.0896, 0.6187, 0.418], ["H", "2i", 0.1095, 1.0122, 0.2666], ["H", "2i", 0.186, 0.8711, 0.0328], ["H", "2i", 0.2476, 0.6325, 0.8809], ["H", "2i", 0.2434, 0.9196, 0.749], ["H", "2i", 0.2739, 0.2584, 0.5998], ["H", "2i", 0.2833, 0.5299, 0.5698], ["H", "2i", 0.3232, 0.0827, 0.5233], ["H", "2i", 0.3679, 0.6932, 0.7084], ["H", "2i", 0.4709, 0.988, 0.8435], ["H", "2i", 0.4263, 0.459, 0.7592], ["H", "2i", 0.4364, 0.9438, 0.6517], ["H", "2i", 0.5084, 0.2286, 0.6073], ["H", "2i", 0.4969, 0.6412, 0.5616], ["S", "2i", 0.2987, 0.1704, 0.0224], ["Cl", "2i", 0.0639, 0.3013, 0.3271]], "relaxed_in": "r²SCAN+rVV10", "starting_structure": "a measured one from the Crystallography Open Database"}, "ground_state": {"method": "r²SCAN+rVV10", "program": "dft", "energy_above_hull_meV_per_atom": 229, "band_gap_eV": 2.08, "magnetic_order": "none"}, "notes_on_the_results": {"notes": ["Spin–orbit coupling doesn't change the gap in r²SCAN on this structure, and so is taken not to change HSE06's.", "The remaining notes are on the crystal's structure and ground state.", "Its volume ends 6% smaller than in the measured structure from which it began. The calculation leaves out thermal and zero-point expansion."]}, "run_times": {"this_property": ["HSE06 single point with band energies (66 atoms, 18 k-points, bands at 7 k-points): 66 s on 32 vCPUs (Intel Xeon).", "r²SCAN single point, 2 runs (66 atoms): 23 s (18 k-points) and 34 s (60 k-points) on 16 vCPUs (Intel Xeon).", "r²SCAN single point with band energies, 2 runs (66 atoms, 18 k-points): 23 s (bands at 78 k-points) and 63 s (bands at 44 k-points) on 16 vCPUs.", "r²SCAN+SOC single point with band energies (66 atoms, 18 k-points, with a search for the band edges over many further k-points): 48 s on 16 vCPUs (Intel Xeon).", "Together these used 86 vCPU-minutes.", "Of these, the runs added for a study of the band edges with spin–orbit coupling (methods run: r²SCAN, r²SCAN+SOC) used 51 vCPU-minutes.", "A calculation may also rest on runs that weren't added for it."]}}